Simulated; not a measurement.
{"formula": "AcCrRuO6", "space_group": "C2", "property": "relaxed structure and formation energy", "method": {"name": "r²SCAN+U (U = 1 eV on Cr)", "program": "dft", "known_error": "On oxides and halides with a U in our tests, it missed measured formation enthalpies by 0.03 eV per atom and volumes by 1% on average."}, "notes": ["A learned potential took the relaxation's first steps, and DFT finished it. No distortion of lower symmetry was looked for, except any that an order of spins or orbitals brings, so the crystal may be unstable against one.", "The values with spin–orbit coupling rest on a further run, with no atom moved and the spins started along c. All the others leave it out.", "The hull is built from a list of measured and predicted phases of these elements, in the same method. Most of those were relaxed by a learned potential and then loosely by DFT, which in a few left the potential's cell as it was.", "The energies of the metals with a U, and of O₂, F₂ and Cl₂, each have a shift that is fitted to measured formation enthalpies.", "A label such as O1 counts that element's sites, in the structure's order.", "Our list of phases has no other structure of this formula, so none was compared.", "Actinium has no stable isotope, so this crystal is radioactive.", "Its gap is called direct or indirect in the zone of the magnetic cell, which is twice as large as the crystal's primitive cell and folds its bands.", "The magnetic orders were compared without spin–orbit coupling, which is strong on Ru, and can change which is lowest.", "r²SCAN+U can choose the wrong magnetic order, or give one to a crystal that really has none.", "With a U, an order of the d orbitals can distort a crystal far more than it really does."], "caution": "Some of these results are doubtful; see the notes after them.", "structure": {"cell": {"a": 5.171, "b": 8.795, "c": 5.35, "beta": 91.04}, "sites": [["Cr", "2a", 0, 0, 0], ["Ac", "2b", 0, 0.3284, 0.5], ["Ru", "2a", 0, 0.6585, 0], ["O", "4c", 0.1237, 0.8281, 0.1962], ["O", "4c", 0.1898, 0.1312, 0.2024], ["O", "4c", 0.1917, 0.5154, 0.2068]], "relaxed_in": "r²SCAN+U (U = 1 eV on Cr)", "before_relaxation": {"source": "a calculated one from the Alexandria database", "space_group": "P312", "cell": {"a": 5.2, "c": 5.359}, "sites": [["Cr", "1a", 0, 0, 0], ["Ac", "1d", "1/3", "2/3", 0.5], ["Ru", "1e", "2/3", "1/3", 0], ["O", "6l", 0.3282, 0.0423, 0.7969]]}}, "values": {"formation_energy_eV_per_atom": -2.281, "energy_above_hull_meV_per_atom": 33, "band_gap_eV": 0.5, "gap_is_direct": false, "least_direct_gap_eV": 0.76, "density_g_per_cm3": 6.5, "volume_Å3_per_atom": 13.51, "magnetic_order": "antiferromagnetic", "kind_of_order_is_decided_in_this_method": true, "net_moment_μB_per_formula_unit": 0.0, "formation_energy_with_spin_orbit_eV_per_atom": -2.28, "band_gap_with_spin_orbit_eV": 0.44, "dimensions_of_bonding": 3, "is_polar": true, "nearest_neighbours_Å": {"Cr–O": 1.85, "Ru–O": 1.93, "Ac–O": 2.49}, "neighbours": {"Cr": "6 O (2 at 1.85, 2 at 1.94 and 2 at 1.96 Å) [CrO₆ octahedron, angles 78 to 103°]", "Ac": "6 O (2 at 2.49, 2 at 2.51 and 2 at 2.56 Å) [AcO₆ octahedron, angles 84 to 97°]", "Ru": "6 O (2 at 1.93, 2 at 1.94 and 2 at 1.97 Å) [RuO₆ octahedron, angles 79 to 99°]", "O1": "1 Ru at 1.93 Å, 1 Cr at 1.94 Å (Ru–O–Cr 102°) and 1 Ac at 2.51 Å", "O2": "1 Cr at 1.85 Å, 1 Ru at 1.97 Å (Cr–O–Ru 101°) and 1 Ac at 2.56 Å", "O3": "1 Ru at 1.94 Å, 1 Cr at 1.96 Å (Ru–O–Cr 98°) and 1 Ac at 2.49 Å"}, "shortest_distances_of_other_pairs_Å": {"Cr–Ru": 2.94, "Cr–Ac": 3.94, "Ac–Ru": 3.95}, "lowest_mixture_of_other_formulas": [{"formula": "AcCrO4", "space_group": "P2_1/c", "share_of_atoms": 0.667, "formation_energy_eV_per_atom": -2.825, "structure_is_by_analogy": true}, {"formula": "RuO2", "space_group": "P4_2/mnm", "share_of_atoms": 0.333, "formation_energy_eV_per_atom": -1.292, "structure_is_from": "the Materials Project"}], "energy_above_that_mixture_meV_per_atom": 33}, "notes_on_the_results": {"notes": ["The crystal's relaxation began in space group P312 with 9 atoms in the primitive cell, and didn't keep that symmetry.", "Through its 6 O, Cr shares edges with 3 Ru, and corners with 6 Ac. Through its 6 O, Ac shares corners with 6 Cr and 6 Ru. Through its 6 O, Ru shares edges with 3 Cr, and corners with 6 Ac.", "The formation energy is relative to Cr's fitted energy, fcc Ac, hcp Ru and O₂'s fitted energy.", "Occupations of the d shells' natural orbitals, out of 1 for each spin, with U = 1 eV on Cr: Cr, majority 0.97 × 2, 0.43, 0.42, 0.35 and minority 0.32, 0.31, 0.19, 0.13, 0.12.", "The electrons with a U may settle in several states, and this is the lowest that a search found in this cell. The orbitals with a U have less symmetry than the starting structure, and the atoms were free to follow.", "The crystal has moments on Ru, which has no U, and in our tests on such compounds the gap in r²SCAN+U was typically a third of HSE06's."]}, "run_times": {"relaxation_and_ground_state": ["The learned potential PET-OMat, first guess at the structure, which DFT may not use (9 atoms): 9 s on 4 vCPUs (AMD EPYC).", "r²SCAN+U single point, 33 runs: from 23 s (18 atoms, 24 k-points, spin-polarised, light settings) to 96 s (9 atoms, 384 k-points, spin-polarised, light settings) on 4 vCPUs (Intel Xeon), summing to 30 min.", "r²SCAN+U single point, 36 runs (spin-polarised): from 17 s (18 atoms, 196 k-points, light settings) to 3.0 min (18 atoms, 256 k-points) on 16 vCPUs (Intel Xeon), summing to 34 min.", "r²SCAN+U search for the lowest filling of the orbitals, 3 runs (spin-polarised, light settings): from 29 s (18 atoms, 12 k-points) to 75 s (9 atoms, 3×3×3 k-mesh) on 4 vCPUs (Intel Xeon), summing to 2.8 min.", "r²SCAN+U relaxation, 16 runs (spin-polarised): from 62 s (9 atoms, 300 k-points, 2 steps) to 16 min (18 atoms, 96 k-points, 16 steps) on 16 vCPUs (Intel Xeon), summing to 99 min.", "r²SCAN+U single point with band energies, 4 runs (18 atoms, spin-polarised): from 38 s (45 k-points, bands at 13 k-points) to 9.3 min (256 k-points, bands at 161 k-points) on 16 vCPUs (Intel Xeon), summing to 15 min.", "r²SCAN+U+SOC single point with band energies (18 atoms, 45 k-points, bands at 13 k-points): 3.4 min on 16 vCPUs (Intel Xeon).", "Together these used 42 vCPU-hours."]}}